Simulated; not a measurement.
{"material": "amorphous SiO₂/largely crystalline HfO₂ with an oxide layer of 75% Ag and 25% Ti", "family": "dipole layers between amorphous silica and largely crystalline hafnia", "design": {"dopant": "Ag", "codopant": "Ti", "share": 25}, "added_cations_1e14_per_cm2": {"Ag": 5.44, "Ti": 1.81}, "method": "Learned potentials made this structure. NEP89 quenched the two films, and PET-MAD relaxed them, and then, with every mass set to 25 u, melted the middle of the stack at 5000 K, held it at 3200 K for 4.5 ps, cooled it to 1400 K in 9 ps and then to 100 K, and relaxed it. r²SCAN at 500 eV (PAW, Γ point, dipole correction) then relaxed it for up to 12 steps, towards 0.12 eV/Å. Atoms tagged 0 stayed where the potentials put them, and those tagged 2 moved as one body. The undoped stacks' and crystalline oxides' values were calculated beforehand in the DFT code, with the same PAW files. A threshold shift is the vacuum step of a blank, which is the same stack with a layer of HfO₂, less this stack's.", "check_against_measurements": "This method missed its check: for six elements, differences between mean shifts were 0.32 V off, where 0.25 was allowed and predicting no change gives 0.44. That supports a large change's direction, and not its size. The other quantities are unchecked. No measured shift was compared for Ag. Measured with Ti alone, in other stacks: about +0.25 V for 1 nm of its oxide (Maeng et al., Applied Physics Letters 96, 082905, 2010).", "limits": "There is no silicon channel, gate metal or fixed charge, and the layer was put at the interface by hand. The potentials have no explicit long-range electrostatics. PET-MAD's energies favour large dipoles more than r²SCAN's do, so it probably exaggerates differences between layers. The slab's free faces can set its gap. The melt's height is fixed by an assumed volume for each oxide, which the added thickness mostly repeats.", "note": "This is one small glass. Its step scatters from glass to glass by 0.6 to 1.2 V, depending on the layer, so only the mean of many is a prediction. A state's shares are as the DFT code divides it among the atoms, and another division would give other shares.", "zero_of_the_shifts": "The blank only adds HfO₂ to HfO₂, which should shift nothing, yet its vacuum step lies 0.26 ± 0.05 V from that of the stack with no layer, for an unknown cause. So the zero of these shifts is unsure by about that much, and those from the blank were mostly more negative than the measured ones.", "threshold_shift_of_all_cells_V": {"mean": -0.882, "standard_error": 0.079, "cells": 122, "mean_from_the_stack_with_no_layer": -0.603}, "r2SCAN": {"vacuum_step_hafnia_less_silica_eV": -0.148, "slab_gap_eV": 2.721, "highest_filled_state_shares": {"O": 0.81, "Si": 0.0, "Hf": 0.03, "Ag": 0.16, "Ti": 0.0}, "lowest_empty_state_shares": {"O": 0.31, "Si": 0.04, "Hf": 0.02, "Ag": 0.16, "Ti": 0.48}, "threshold_shift_V": -1.235, "largest_force_left_eV_per_angstrom": 0.262, "dopants": {"Ag": {"effective_coordination_number": 3.5, "oxygen_bond_angstrom": 2.379, "share_of_its_oxygens_on_Si": 0.58, "share_of_its_oxygens_on_Hf": 0.53}, "Ti": {"effective_coordination_number": 3.92, "oxygen_bond_angstrom": 1.817, "share_of_its_oxygens_on_Si": 0.75, "share_of_its_oxygens_on_Hf": 0.25}}, "Si_O_Si_bridges": 42, "oxygens_on_one_Si": 12, "O_O_bonds": 0}, "structure_from_the_learned_potentials": {"cell_angstrom": [10.5, 10.5, 29.0], "elements": "O O O O O O O O Si O Si O O O Si O Si O O Si O Si O O Si Si Si O O O Si O O O Si O Si O O O Si O O O O O O O O Si Si Si Si O Si O O O O Si O O Si O Si O Si O O O Si Si Hf O O Hf Hf O O O O Hf O O O O O Hf O Hf O O O O Hf O O Hf O Hf O Hf O O O O O O Hf O O O O Hf Hf Hf O Hf O O Hf O O O Hf O Hf O O O Hf Hf O O Hf O Hf O O O Hf O Hf O Ag O Ti Ag Ag O Ag O Ti Ag O O O Ag O", "tags": "001010101101101100101000000111100101010101101000101000101111001110101011212122221212212111121121211212122211222212112122112122122122112111121211111111111111111", "positions_angstrom": [[5.346, 7.885, 5.812], [6.791, 5.822, 6.213], [6.903, 10.04, 13.425], [0.037, 2.566, 7.028], [9.485, 0.854, 10.144], [3.437, 4.273, 8.447], [6.328, 3.978, 10.966], [1.665, 0.792, 6.06], [3.785, 8.488, 11.725], [5.835, 1.712, 12.288], [1.586, 2.216, 6.822], [8.688, 8.832, 9.783], [10.129, 3.062, 11.745], [2.336, 8.826, 7.558], [8.214, 10.418, 9.638], [1.776, 3.284, 10.332], [7.77, 0.373, 6.66], [4.191, 5.452, 6.188], [4.134, 3.612, 12.476], [1.474, 7.513, 8.035], [3.725, 4.147, 19.34], [8.383, 5.905, 6.482], [7.542, 0.557, 8.256], [5.347, 9.317, 8.008], [9.937, 8.491, 6.272], [5.214, 8.133, 9.123], [2.143, 9.734, 6.197], [0.164, 7.893, 11.945], [5.019, 7.947, 12.567], [3.99, 8.5, 10.103], [9.91, 1.426, 11.613], [5.153, 6.782, 8.208], [8.458, 3.424, 8.347], [0.777, 0.746, 12.128], [2.932, 2.97, 9.262], [2.711, 1.442, 13.911], [5.375, 6.476, 6.61], [7.906, 7.861, 12.214], [8.534, 5.994, 8.107], [3.162, 9.96, 12.132], [9.028, 3.075, 6.849], [8.571, 1.27, 12.546], [10.086, 4.582, 9.642], [8.937, 9.77, 6.361], [2.629, 7.355, 12.004], [9.098, 7.178, 5.735], [3.725, 9.862, 5.756], [1.899, 6.135, 7.255], [0.976, 5.416, 11.645], [8.52, 4.809, 9.217], [7.92, 7.595, 10.604], [2.922, 4.879, 7.016], [5.168, 9.394, 6.38], [10.449, 7.977, 7.726], [7.636, 8.552, 13.665], [0.84, 8.941, 5.493], [6.429, 7.855, 10.091], [9.165, 8.779, 14.278], [7.583, 6.296, 17.3], [2.058, 0.243, 13.03], [6.382, 10.398, 5.947], [2.355, 1.893, 8.208], [1.277, 6.955, 11.216], [4.211, 2.431, 10.138], [6.09, 4.185, 15.848], [8.192, 1.866, 6.152], [7.062, 0.672, 12.253], [2.261, 3.598, 6.224], [1.475, 7.19, 9.633], [8.988, 4.465, 5.997], [0.51, 4.11, 10.834], [5.179, 2.954, 11.368], [3.842, 2.275, 23.082], [7.051, 0.07, 10.761], [2.553, 4.028, 23.452], [6.015, 7.386, 16.583], [1.176, 4.027, 21.982], [0.054, 9.277, 21.686], [7.834, 5.77, 21.491], [7.828, 9.272, 21.491], [5.966, 1.214, 17.465], [3.838, 9.275, 23.083], [5.179, 6.274, 18.347], [5.307, 5.776, 21.684], [4.992, 7.525, 23.503], [6.559, 3.836, 19.867], [2.58, 9.275, 21.499], [8.769, 4.577, 16.826], [10.356, 4.062, 15.666], [7.025, 5.716, 19.2], [6.416, 0.336, 19.813], [7.798, 7.524, 23.444], [1.015, 6.859, 14.626], [6.662, 3.839, 17.347], [1.175, 7.528, 21.984], [9.014, 5.042, 19.009], [2.547, 0.525, 23.454], [2.177, 9.41, 19.245], [1.574, 7.415, 19.871], [3.844, 5.775, 23.08], [10.163, 6.201, 16.971], [6.427, 4.026, 21.977], [3.898, 8.414, 19.065], [10.239, 7.528, 23.507], [4.994, 4.025, 23.504], [2.55, 7.528, 23.455], [1.398, 2.282, 17.874], [1.004, 3.755, 19.889], [9.087, 9.275, 23.075], [2.584, 5.779, 21.498], [0.056, 2.277, 21.686], [5.303, 9.277, 21.687], [5.177, 3.0, 15.163], [9.089, 2.276, 23.076], [7.128, 2.127, 18.768], [5.166, 9.97, 18.26], [4.99, 0.526, 23.506], [2.773, 2.47, 19.38], [7.797, 0.528, 23.44], [10.237, 0.526, 23.504], [1.268, 5.352, 15.926], [8.863, 0.69, 19.215], [7.8, 4.028, 23.453], [6.832, 7.576, 19.958], [6.42, 0.527, 21.974], [7.831, 2.284, 21.492], [8.095, 9.259, 19.428], [0.059, 5.778, 21.691], [10.241, 4.024, 23.506], [1.149, 0.68, 19.914], [1.174, 0.526, 21.982], [9.088, 5.774, 23.078], [9.549, 7.954, 19.142], [8.917, 2.758, 17.846], [6.423, 7.527, 21.974], [2.022, 5.805, 17.838], [0.069, 6.292, 18.918], [7.002, 8.987, 17.776], [4.783, 8.996, 16.528], [2.582, 2.273, 21.5], [3.412, 6.14, 19.256], [5.304, 2.277, 21.686], [10.36, 2.142, 19.156], [7.561, 4.343, 15.119], [9.915, 8.628, 16.629], [3.556, 0.601, 18.909], [3.652, 3.058, 14.125], [5.737, 5.9, 11.865], [8.49, 3.892, 13.234], [2.678, 4.344, 14.838], [1.605, 0.639, 16.303], [6.857, 7.762, 14.793], [0.347, 8.246, 13.748], [5.873, 0.389, 15.368], [8.174, 5.956, 10.461], [5.277, 5.591, 15.754], [1.273, 9.33, 17.561], [4.107, 6.484, 14.066], [1.428, 9.685, 14.099]]}, "structure_after_r2SCAN": {"cell_angstrom": [10.5, 10.5, 29.0], "elements": "O O O O O O O O Si O Si O O O Si O Si O O Si O Si O O Si Si Si O O O Si O O O Si O Si O O O Si O O O O O O O O Si Si Si Si O Si O O O O Si O O Si O Si O Si O O O Si Si Hf O O Hf Hf O O O O Hf O O O O O Hf O Hf O O O O Hf O O Hf O Hf O Hf O O O O O O Hf O O O O Hf Hf Hf O Hf O O Hf O O O Hf O Hf O O O Hf Hf O O Hf O Hf O O O Hf O Hf O Ag O Ti Ag Ag O Ag O Ti Ag O O O Ag O", "tags": "001010101101101100101000000111100101010101101000101000101111001110101011212122221212212111121121211212122211222212112122112122122122112111121211111111111111111", "positions_angstrom": [[5.346, 7.885, 5.812], [6.791, 5.822, 6.213], [6.808, 10.008, 13.378], [0.037, 2.566, 7.028], [9.397, 0.827, 10.129], [3.437, 4.273, 8.447], [6.405, 3.876, 10.842], [1.665, 0.792, 6.06], [3.702, 8.503, 11.665], [5.729, 1.667, 12.23], [1.586, 2.216, 6.822], [8.6, 8.784, 9.751], [10.089, 3.034, 11.648], [2.336, 8.826, 7.558], [8.153, 10.382, 9.638], [1.801, 3.312, 10.343], [7.77, 0.373, 6.66], [4.191, 5.452, 6.188], [4.178, 3.737, 12.299], [1.474, 7.513, 8.035], [3.316, 3.806, 19.086], [8.383, 5.905, 6.482], [7.542, 0.557, 8.256], [5.347, 9.317, 8.008], [9.937, 8.491, 6.272], [5.214, 8.133, 9.123], [2.143, 9.734, 6.197], [0.14, 7.925, 11.882], [4.912, 8.076, 12.592], [3.952, 8.491, 10.051], [9.786, 1.442, 11.591], [5.153, 6.782, 8.208], [8.458, 3.424, 8.347], [0.597, 0.658, 12.094], [2.932, 2.97, 9.262], [2.633, 1.474, 13.635], [5.375, 6.476, 6.61], [7.843, 7.8, 12.205], [8.534, 5.994, 8.107], [2.969, 9.923, 11.998], [9.028, 3.075, 6.849], [8.446, 1.288, 12.505], [10.11, 4.61, 9.586], [8.937, 9.77, 6.361], [2.621, 7.286, 11.924], [9.098, 7.178, 5.735], [3.725, 9.862, 5.756], [1.899, 6.135, 7.255], [0.902, 5.403, 11.644], [8.52, 4.809, 9.217], [7.87, 7.549, 10.604], [2.922, 4.879, 7.016], [5.168, 9.394, 6.38], [10.449, 7.977, 7.726], [7.492, 8.514, 13.626], [0.84, 8.941, 5.493], [6.359, 7.775, 10.143], [9.026, 8.762, 14.234], [7.241, 6.081, 17.068], [1.917, 0.217, 12.934], [6.382, 10.398, 5.947], [2.355, 1.893, 8.208], [1.228, 6.927, 11.194], [4.232, 2.392, 10.058], [5.871, 4.027, 15.652], [8.192, 1.866, 6.152], [6.975, 0.638, 12.222], [2.261, 3.598, 6.224], [1.453, 7.164, 9.615], [8.988, 4.465, 5.997], [0.48, 4.092, 10.806], [5.184, 2.922, 11.276], [3.421, 1.877, 22.916], [6.966, 0.015, 10.734], [2.132, 3.63, 23.286], [5.692, 7.166, 16.396], [0.755, 3.629, 21.816], [-0.367, 8.879, 21.52], [7.413, 5.372, 21.326], [7.407, 8.874, 21.325], [5.542, 0.994, 17.268], [3.418, 8.877, 22.917], [4.83, 5.934, 18.138], [4.886, 5.378, 21.519], [4.572, 7.127, 23.338], [6.245, 3.53, 19.676], [2.159, 8.877, 21.334], [8.565, 4.395, 16.638], [10.213, 3.784, 15.657], [6.733, 5.406, 18.971], [5.944, 0.025, 19.624], [7.377, 7.126, 23.278], [1.008, 6.832, 14.395], [6.387, 3.654, 17.154], [0.754, 7.13, 21.818], [8.869, 5.126, 18.675], [2.126, 0.127, 23.288], [1.83, 9.014, 19.139], [1.209, 7.035, 19.71], [3.423, 5.377, 22.914], [9.816, 6.165, 16.401], [6.006, 3.629, 21.811], [3.573, 8.11, 18.866], [9.818, 7.13, 23.342], [4.574, 3.628, 23.339], [2.129, 7.13, 23.29], [1.009, 1.769, 17.664], [0.665, 3.222, 19.712], [8.666, 8.877, 22.909], [2.163, 5.381, 21.333], [-0.364, 1.88, 21.52], [4.882, 8.879, 21.521], [4.952, 2.84, 14.976], [8.668, 1.878, 22.91], [6.756, 1.862, 18.564], [4.708, 9.747, 17.978], [4.569, 0.128, 23.341], [2.358, 2.136, 19.219], [7.376, 0.13, 23.274], [9.816, 0.128, 23.338], [1.001, 5.211, 15.688], [8.361, 0.419, 18.915], [7.379, 3.631, 23.287], [6.471, 7.208, 19.773], [5.999, 0.129, 21.809], [7.41, 1.886, 21.326], [7.527, 9.034, 19.287], [-0.362, 5.38, 21.525], [9.82, 3.627, 23.34], [0.702, 0.212, 19.735], [0.753, 0.129, 21.816], [8.668, 5.376, 22.912], [9.126, 8.064, 18.801], [8.575, 2.638, 17.788], [6.002, 7.129, 21.808], [1.707, 5.59, 17.54], [-0.25, 6.563, 18.322], [6.492, 8.708, 17.609], [4.332, 8.741, 16.236], [2.161, 1.875, 21.334], [3.061, 5.782, 19.04], [4.883, 1.879, 21.521], [9.984, 1.737, 18.938], [7.357, 4.134, 14.929], [9.401, 8.846, 16.458], [3.083, 0.244, 18.699], [3.508, 3.079, 13.884], [5.462, 5.965, 11.963], [7.401, 4.162, 12.811], [2.458, 4.312, 14.545], [1.246, 0.01, 16.34], [6.696, 7.689, 14.711], [0.233, 8.239, 13.695], [5.138, 0.177, 15.093], [8.139, 5.916, 10.46], [5.054, 5.419, 15.438], [0.922, 8.449, 17.483], [3.605, 6.595, 14.076], [1.352, 9.68, 14.071]]}, "run_times": ["melt and quench of 2 cells with the learned potential PET-MAD, 64 runs (159 atoms): 2,038 to 5,096 s each on 4 vCPUs (AMD EPYC, Intel Xeon).", "r²SCAN relaxation, 122 runs (159 atoms): 91 to 1,051 s each on 16 vCPUs (AMD EPYC, Intel Xeon).", "HSE06 single point, 4 runs (159 atoms): 439 to 852 s each on 16 vCPUs (AMD EPYC, Intel Xeon)."]}